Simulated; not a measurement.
{"formula": "Hf2TaMn3", "space_group": "P6_3/mmc", "property": "orbital make-up of the electronic states", "method": {"name": "r²SCAN, with Löwdin's projections of the states", "program": "our DFT code", "known_error": "In our tests on 61 crystals, our DFT code and VASP agreed within 0.05 eV on a centre and 1 point on a share nine times in ten, but another choice of orbitals often changes a share by 10 to 60% of itself, and typically moves a centre by 0.1 eV, or by 0.3 for an early metal's d and 0.7 for a metal's p."}, "notes": ["Our DFT code projects the states on free atoms' orbitals, made orthogonal by Löwdin's method, and our own script averages over energy, so counts and shares are approximate.", "A shell's centre is the mean energy of the middle 80% of its filled states, over all its element's atoms, and its marks are the means around their 10% and 90% points. Its count includes its share of the bonds, so a formally empty shell has one too.", "Energies are from the Fermi level, and states are counted down to −12 eV, or −17 for Hf 5d and Ta 5d. A shell may have gaps between its marks, so its centre is a mean and needn't be a level. Weight in a distant band can pull a mark far out, and the centre too.", "Densities of states are of both spins, and are converged to about 5%, except beside narrow peaks and in dips. Those at the Fermi level are averaged over about 0.1 eV, so beside a steep edge they take in its tail.", "The rest of the states lies in shells that aren't named, such as most elements' outer s, or in no orbital, as between the atoms. Most metals' empty p shells aren't projected on, so their neighbours' counts and shares take in part of that weight.", "These states are calculated without spin–orbit coupling, which would split Hf 5d and Ta 5d.", "The remaining notes are on the crystal's structure and ground state.", "r²SCAN can give a metal moments that are too large, or that the real one lacks, and can choose the wrong order."], "caution": "The crystal's structure or ground state is in some doubt; see the notes after the results.", "structure": {"cell": {"a": 5.155, "c": 8.687}, "sites": [["Hf", "4f", "1/3", "2/3", 0.0666], ["Ta", "2a", 0, 0, 0], ["Mn", "6h", 0.8287, 0.6574, 0.25]], "relaxed_in": "r²SCAN", "starting_structure": "a calculated one, made by putting other elements into a structure from the Materials Project or the Crystallography Open Database and relaxing it with the learned potential PET-OMat"}, "values": {"filled_shells": {"Hf 5d": {"electrons_per_atom": 3.1, "centre_eV": -1.8, "lower_mark_eV": -4.0, "upper_mark_eV": -0.3}, "Ta 5d": {"electrons_per_atom": 4.3, "centre_eV": -1.87, "lower_mark_eV": -4.0, "upper_mark_eV": -0.5}, "Mn 3d": {"electrons_per_atom": 5.7, "centre_eV": -2.37, "lower_mark_eV": -3.8, "upper_mark_eV": -0.8}}, "states_at_the_fermi_level_per_eV_per_atom": 0.75, "mean_states_per_eV_per_atom_in_ranges_from_the_fermi_level": {"−1.5 to 0 eV": 1.12, "−0.3 to 0 eV": 0.83, "0 to 0.3 eV": 0.84, "0 to 1.5 eV": 0.83}, "shares_at_the_fermi_level_percent": {"Mn 3d": 37, "Hf 5d": 35, "Ta 5d": 12, "the rest": 16}, "states_at_the_fermi_level_per_eV_per_atom_of_its_element": {"Hf 5d": 0.79, "Ta 5d": 0.53, "Mn 3d": 0.56}}, "ground_state": {"method": "r²SCAN", "program": "our DFT code", "energy_above_hull_meV_per_atom": 12, "magnetic_order": "antiferromagnetic"}, "notes_on_the_results": {"notes": ["Within 1.5 eV of the Fermi level the density of states, per eV and atom and averaged over about 0.1 eV, is highest (1.35) at the lower end of that range. Within 1.5 eV of the Fermi level it is lowest (0.57) at +0.80 eV.", "The remaining notes are on the crystal's structure and ground state.", "A non-collinear magnetic order, of which none was calculated, is likely to be lower.", "In its magnetic order, a distortion strains the crystal by up to 1.4% and shifts atoms by up to 0.04 Å, which is averaged out in the structure that is given."]}, "run_times": {"this_property": ["Our DFT code, r²SCAN single point with density of states (24 atoms, 112 k-points, 832-point k-mesh for the density of states, spin-polarised): 5.5 min on 16 vCPUs (AMD EPYC)."]}}